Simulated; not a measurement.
{"subject": "A step of wet etching: the Si–Si bond of SiH₂(SiH₃)–SiH₃, attacked in water by HF₂⁻ with NH₄⁺, with 3 further water molecules", "context": "The cluster is a free molecule that stands for one site of silicon, with no lattice to hold it. The etchant is met in buffered HF. Clusters and etchants are crossed systematically, so this needn't be a workable etch, and one step's rate isn't a film's etch rate.", "cluster_smiles": "[SiH3][SiH2:1][SiH3:2]", "etchant_smiles": "[F-:3].F.[NH4+]", "numbered_atoms": "1 is the centre, 2 leaves it, and 3 or an atom like it attacks. Protons on N, O, S and halogens are free to move, so the names are of the starting forms.", "total_charge": 0, "method": {"search": "A learned potential (OrbMol-v2), with a correction for the solvent that we fitted to DFT, searched at random for the complexes, intermediates and saddles, with protons passing directly or by way of the other molecules. It kept only paths on which the named etchant breaks the named bond, though a water may bind the centre too, and which leave the cluster's other bonds whole. So an attack by another of the molecules, on another bond or on a capping group may be faster. Most of that search ran on a quicker network that we taught to copy the potential, which then refined the lowest. All structures are closed shells, so no path by way of radicals, or of the solid's own electrons and holes, was searched.", "structures_and_vibrations": "B3LYP-D4 in PySCF, in a C-PCM continuum of water with SMD's radii (but at least 2 Å for metals), then converged the lowest candidates, followed each saddle downhill to both its ends by relaxations in short steps, and gave the vibrations, by differences of its forces. Its basis is def2-SVP on H to F, and def2-TZVP on heavier atoms without the main groups' f functions, with diffuse functions on N, chalcogens and halogens. Every structure, vibration and energy here is from DFT or beyond. ", "energies": "Final energies are single points by PySCF, in the def2-TZVPD basis with density fitting, in SMD's continuum of water at 25 °C, with SMD18's radii for Br and I and at least 2 Å for each metal. Elements past Kr have def2's scalar-relativistic core potentials, and there is no other relativity, no spin–orbit coupling and no counterpoise correction. The second continuum is C-PCM, with 1.2 times the van der Waals radii (1.32 Å for H, and at least 2.4 Å for metals) and no surface tensions. The values in a vacuum are on the same structures. There most ions with two or more negative charges don't bind their last electrons, which only the basis holds in. CCSD(T) is a composite estimate of its basis limit in a vacuum, with ωB97M-V's solvation energy added: Hartree–Fock in quadruple zeta, MP2's correlation extrapolated from triple and quadruple zeta (both by PySCF), and Psi4's DLPNO-CCSD(T) less its local MP2 in triple zeta, with its normal cut-offs, but for a tight one on pairs and looser ones on triples. The bases are jun-cc-pV(n+d)Z for H, B to F and Al to Cl, cc-pwCVnZ for the d block, and aug-cc-pwCVnZ less its highest diffuse shell for the heavier p block, with core potentials from Cu on. The d block's outer cores and the heavier p block's d shells are correlated, and other cores are frozen. On 14 small reactions of ours, the local approximation was 0.014 eV (0.6% of their mean size) from canonical CCSD(T) on average, and at most 0.04 eV (3%), and bound every complex a little too weakly.", "charges_and_bond_orders": "Charges, Wiberg's bond orders (both in intrinsic atomic orbitals) and frontier levels are ωB97M-V's in SMD. Atoms are numbered by their lines in that point's own structure, and angles are in degrees.", "free_energies": "A free energy adds to each method's energy the zero-point and thermal terms of a rigid rotor and harmonic oscillator, with Grimme's free-rotor entropy for soft modes, at 1 mol/L. Each state is the lowest arrangement that was found for it, with no symmetry number or entropy of conformers, so values are for one bond. Changes of conformer and of hydrogen bonds, the moves of protons away from an intermediate's centre or within the reactants' and products' complexes, and a metal's uptake of water are all taken to be fast.", "barriers_and_rates": "The barrier is the largest rise in free energy along the path, from the separate reactants, their complex, or any intermediate that is reached before that rise's top. B3LYP-D4, with estimated thermal terms, judges which minima off the path are so reached. But where such a minimum seemed deep enough to raise the barrier, and its way in lay within about 30 kJ/mol of that top, ωB97M-V at 25 °C settles it for all methods. Every method's barrier is along the path that is lowest by ωB97M-V, which needn't be its own lowest. Rates are Eyring's, with no tunnelling or recrossing. The continuum is that of pure water at 25 °C at every temperature, which is a rough stand-in for a hot or concentrated bath, and its own entropy is counted in the energy. Bringing molecules together costs a gas's entropy here, so a barrier from the separate reactants probably grows too fast with temperature, by roughly 15 kJ/mol in 100 K, and these rates give no reliable activation energy."}, "known_errors": "These calculations missed their check against measurements, in every method. On 31 measured rates of molecules in water, ωB97M-V's barriers are 13 kJ/mol (17%) off on average, which is over a hundredfold in rate. It orders 49 of 53 clearly different pairs of molecules' rates rightly, but its differences are about as far off as the measured ones are large. Against 19 etch rates of Si, Ge and their compounds, each taken as one site's barrier, it's 27 kJ/mol (30%) off, and orders only 16 of 21 clear pairs rightly, so it doesn't predict selectivities. Its 22 activation energies are 30 kJ/mol (51%) too low on average. No molecule tested an oxidation, fluoride's attack on Si, or any bond of Si or Ge but Si–O, and nothing tested HfO₂, ZrO₂, a low-k film or any III–V compound but AlN. For Si–Si and Si–H bonds, ωB97M-V's barriers are 4 kJ/mol (5%) off on average against five etch rates of silicon, in baths with no oxidant. In our own tests, three new searches in place of the one, with an earlier and less thorough way of following them up, moved 102 barriers by 4 kJ/mol (6%) on average, 13 of them by over 10, and by at most 26. Converging and vibrating the structures again in a triple-zeta basis on every atom moved 21 smaller cases' barriers by 1.2 kJ/mol (1.4%) on average, and by at most 4. The forces leave out the grid's response. Adding it, on a finer grid, moved 34 structures' free energies by 0.3 kJ/mol on average (0.4% of a typical barrier), and by at most 3.", "separate_reactants": {"about": "The zero of every level is the cluster alone at 1 mol/L, and the etchant together with its waters at 1 mol/L, each in the continuum. That leaves out the coming together of HF₂⁻ and NH₄⁺ from a dilute bath, whose free energy is +11 kJ/mol by ωB97M-V at 1 mol/L, from three waters round each.", "cluster": {"centre": "Si2", "centre's_charge": 0.2, "centre's_neighbours": [{"atoms": "Si2–Si3", "group": "SiH₃, which leaves", "length_ang": 2.348, "bond_order": 1.01, "charge": 0.4}, {"atoms": "Si2–Si1", "group": "SiH₃", "length_ang": 2.347, "bond_order": 1.01, "charge": 0.4, "angle_from_the_leaving_atom": 111}, {"atoms": "Si2–H7", "group": "H", "length_ang": 1.489, "bond_order": 0.96, "charge": -0.11, "angle_from_the_leaving_atom": 110}, {"atoms": "Si2–H8", "group": "H", "length_ang": 1.489, "bond_order": 0.96, "charge": -0.11, "angle_from_the_leaving_atom": 110}], "highest_filled_eV": -9.796, "lowest_empty_eV": 1.121}, "etchant_with_its_waters": {"molecules": "HF₂⁻ + NH₄⁺ + 3 H₂O", "highest_filled_eV": -11.541}}, "mechanism": "associative: the centre takes a new group, and the bond breaks afterwards", "lowest_path_found": [{"point": "the reactants' complex", "molecules": "Si₃H₈ + HF₂⁻ + NH₄⁺ + 3 H₂O", "free_energy_at_25_C_kJ_per_mol": {"ωB97M-V": 27.9, "PBE0-D3(BJ)": 26.9, "r²SCAN-D4": 28.1, "LC-ωPBE-D3(BJ)": 26.1, "CCSD(T)": 30.2, "ωB97M-V in C-PCM": 36.2}, "energy_without_thermal_terms_by_ωB97M-V_kJ_per_mol": -22.6, "centre": "Si2", "centre's_charge": 0.19, "centre's_neighbours": [{"atoms": "Si2–Si3", "group": "SiH₃, which leaves", "length_ang": 2.348, "bond_order": 1.01, "charge": 0.4}, {"atoms": "Si2–Si1", "group": "SiH₃", "length_ang": 2.348, "bond_order": 1.01, "charge": 0.39, "angle_from_the_leaving_atom": 113}, {"atoms": "Si2–H13", "group": "H", "length_ang": 1.49, "bond_order": 0.96, "charge": -0.11, "angle_from_the_leaving_atom": 109}, {"atoms": "Si2–H14", "group": "H", "length_ang": 1.491, "bond_order": 0.96, "charge": -0.12, "angle_from_the_leaving_atom": 109}]}, {"point": "saddle 1", "what": "Between the two ends of its descents, Si2–F5 forms, H18 moves from O7 to F4 and H24 moves from F5 to O7.", "unstable_mode_per_cm": "132i", "that_mode_mostly_changes": ["F4–H18", "Si2–F5", "O7–H18", "F5–H24"], "free_energy_at_25_C_kJ_per_mol": {"ωB97M-V": 75.8, "PBE0-D3(BJ)": 74.6, "r²SCAN-D4": 72.9, "LC-ωPBE-D3(BJ)": 77.2, "CCSD(T)": 90.1, "ωB97M-V in C-PCM": 83.6}, "energy_without_thermal_terms_by_ωB97M-V_kJ_per_mol": 24.0, "centre": "Si2", "centre's_charge": 0.43, "centre's_neighbours": [{"atoms": "Si2–Si3", "group": "SiH₃, which leaves", "length_ang": 2.433, "bond_order": 0.87, "charge": 0.23}, {"atoms": "Si2–Si1", "group": "SiH₃", "length_ang": 2.343, "bond_order": 0.98, "charge": 0.34, "angle_from_the_leaving_atom": 94}, {"atoms": "Si2–F5", "group": "F", "length_ang": 2.034, "bond_order": 0.21, "charge": -0.68, "hydrogen_bonds_accepted": 1, "angle_from_the_leaving_atom": 177}, {"atoms": "Si2–H13", "group": "H", "length_ang": 1.488, "bond_order": 0.92, "charge": -0.15, "angle_from_the_leaving_atom": 95}, {"atoms": "Si2–H14", "group": "H", "length_ang": 1.488, "bond_order": 0.92, "charge": -0.16, "angle_from_the_leaving_atom": 95}], "other_changing_bonds": [{"atoms": "F4–H18", "length_ang": 1.192, "bond_order": 0.36}, {"atoms": "F5–H24", "length_ang": 1.468, "bond_order": 0.18}, {"atoms": "O7–H18", "length_ang": 1.162, "bond_order": 0.47}, {"atoms": "O7–H24", "length_ang": 1.023, "bond_order": 0.66}]}, {"point": "intermediate 1", "what": "an adduct", "molecules": "Si₃H₈F⁻ + HF + NH₄⁺ + 3 H₂O", "free_energy_at_25_C_kJ_per_mol": {"ωB97M-V": 68.1, "PBE0-D3(BJ)": 67.0, "r²SCAN-D4": 65.7, "LC-ωPBE-D3(BJ)": 71.6, "CCSD(T)": 82.1, "ωB97M-V in C-PCM": 73.6}, "energy_without_thermal_terms_by_ωB97M-V_kJ_per_mol": 16.6, "centre": "Si2", "centre's_charge": 0.48, "centre's_neighbours": [{"atoms": "Si2–Si3", "group": "SiH₃, which leaves", "length_ang": 2.345, "bond_order": 0.97, "charge": 0.33}, {"atoms": "Si2–Si1", "group": "SiH₃", "length_ang": 2.451, "bond_order": 0.84, "charge": 0.21, "angle_from_the_leaving_atom": 92}, {"atoms": "Si2–F4", "group": "F", "length_ang": 1.944, "bond_order": 0.25, "charge": -0.68, "hydrogen_bonds_accepted": 1, "angle_from_the_leaving_atom": 90}, {"atoms": "Si2–H13", "group": "H", "length_ang": 1.489, "bond_order": 0.92, "charge": -0.16, "angle_from_the_leaving_atom": 119}, {"atoms": "Si2–H14", "group": "H", "length_ang": 1.488, "bond_order": 0.91, "charge": -0.17, "angle_from_the_leaving_atom": 121}]}, {"point": "saddle 2", "what": "Between the two ends of its descents, Si2–Si3 breaks and H18 moves from F4 to Si3.", "unstable_mode_per_cm": "139i", "that_mode_mostly_changes": ["Si2–Si3", "Si3–H18"], "free_energy_at_25_C_kJ_per_mol": {"ωB97M-V": 101.5, "PBE0-D3(BJ)": 104.9, "r²SCAN-D4": 106.5, "LC-ωPBE-D3(BJ)": 114.4, "CCSD(T)": 108.9, "ωB97M-V in C-PCM": 105.1}, "energy_without_thermal_terms_by_ωB97M-V_kJ_per_mol": 51.8, "centre": "Si2", "centre's_charge": 0.59, "centre's_neighbours": [{"atoms": "Si2–Si3", "group": "SiH₃, which leaves", "length_ang": 2.63, "bond_order": 0.67, "charge": 0.06}, {"atoms": "Si2–Si1", "group": "SiH₃", "length_ang": 2.342, "bond_order": 0.98, "charge": 0.33, "angle_from_the_leaving_atom": 90}, {"atoms": "Si2–F5", "group": "F", "length_ang": 1.791, "bond_order": 0.35, "charge": -0.66, "hydrogen_bonds_accepted": 1, "angle_from_the_leaving_atom": 170}, {"atoms": "Si2–H13", "group": "H", "length_ang": 1.489, "bond_order": 0.89, "charge": -0.15, "angle_from_the_leaving_atom": 78}, {"atoms": "Si2–H14", "group": "H", "length_ang": 1.484, "bond_order": 0.9, "charge": -0.17, "angle_from_the_leaving_atom": 93}], "other_changing_bonds": [{"atoms": "Si3–H18", "length_ang": 2.365, "bond_order": 0.07}, {"atoms": "F4–H18", "length_ang": 0.955, "bond_order": 0.7}]}, {"point": "the products' complex", "molecules": "Si₂H₅F₂⁻ + SiH₄ + NH₄⁺ + 3 H₂O", "free_energy_at_25_C_kJ_per_mol": {"ωB97M-V": -61.5, "PBE0-D3(BJ)": -30.6, "r²SCAN-D4": -44.0, "LC-ωPBE-D3(BJ)": -45.1, "CCSD(T)": -49.4, "ωB97M-V in C-PCM": -55.1}, "energy_without_thermal_terms_by_ωB97M-V_kJ_per_mol": -113.9, "centre": "Si2", "centre's_charge": 0.94, "centre's_neighbours": [{"atoms": "Si2–Si3", "group": "SiH₄, which leaves", "length_ang": 4.241, "bond_order": 0, "charge": 0.58}, {"atoms": "Si2–Si1", "group": "SiH₃", "length_ang": 2.355, "bond_order": 0.95, "charge": 0.31}, {"atoms": "Si2–F4", "group": "F", "length_ang": 1.815, "bond_order": 0.39, "charge": -0.64, "hydrogen_bonds_accepted": 1}, {"atoms": "Si2–F5", "group": "F", "length_ang": 1.803, "bond_order": 0.4, "charge": -0.65, "hydrogen_bonds_accepted": 1}, {"atoms": "Si2–H13", "group": "H", "length_ang": 1.485, "bond_order": 0.91, "charge": -0.19}, {"atoms": "Si2–H14", "group": "H", "length_ang": 1.484, "bond_order": 0.9, "charge": -0.2}]}], "barrier": {"at_25_C_kJ_per_mol": {"ωB97M-V": 101.5, "PBE0-D3(BJ)": 104.9, "r²SCAN-D4": 106.5, "LC-ωPBE-D3(BJ)": 114.4, "CCSD(T)": 108.9, "ωB97M-V in C-PCM": 105.1}, "range_over_the_methods_kJ_per_mol": 12.9, "that_range_as_percent_of_ωB97M-V's_barrier": 13, "by_ωB97M-V_it_runs": "from the separate reactants to saddle 2", "its_parts_by_ωB97M-V_kJ_per_mol": {"energy_in_a_vacuum": 67.0, "the_continuum": -15.2, "zero_point_energy": 3.4, "thermal_enthalpy": 4.0, "minus_T_times_entropy": 42.2}, "the_same_rise_by_the_structures'_B3LYP-D4_kJ_per_mol": 130.6}, "rates": [{"celsius": 25, "barrier_by_ωB97M-V_kJ_per_mol": 101.5, "log10_of_the_rate_per_second_with_1_mol_per_L_of_etchant_with_its_parts_together": {"ωB97M-V": -5.0, "PBE0-D3(BJ)": -5.6, "r²SCAN-D4": -5.9, "LC-ωPBE-D3(BJ)": -7.2, "CCSD(T)": -6.3, "ωB97M-V in C-PCM": -5.6}}, {"celsius": 80, "barrier_by_ωB97M-V_kJ_per_mol": 109.7, "log10_of_the_rate_per_second_with_1_mol_per_L_of_etchant_with_its_parts_together": {"ωB97M-V": -3.4, "PBE0-D3(BJ)": -3.9, "r²SCAN-D4": -4.1, "LC-ωPBE-D3(BJ)": -5.3, "CCSD(T)": -4.5, "ωB97M-V in C-PCM": -3.9}}], "another_path": {"mechanism": "direct: no adduct of the new group was found to lie on the path", "points": ["the reactants' complex", {"point": "saddle 3", "what": "Between the two ends of its descents, Si2–F5 forms, Si2–Si3 breaks and H18 moves from F4 to Si3.", "unstable_mode_per_cm": "73i", "that_mode_mostly_changes": ["Si2–Si3", "Si3–H18", "F4–H18"], "free_energy_at_25_C_kJ_per_mol": {"ωB97M-V": 104.1, "PBE0-D3(BJ)": 111.0, "r²SCAN-D4": 107.5, "LC-ωPBE-D3(BJ)": 117.9, "CCSD(T)": 117.0, "ωB97M-V in C-PCM": 111.3}, "energy_without_thermal_terms_by_ωB97M-V_kJ_per_mol": 58.7, "centre": "Si2", "centre's_charge": 0.79, "centre's_neighbours": [{"atoms": "Si2–Si3", "group": "SiH₃, which leaves", "length_ang": 3.15, "bond_order": 0.22, "charge": -0.06}, {"atoms": "Si2–Si1", "group": "SiH₃", "length_ang": 2.347, "bond_order": 0.98, "charge": 0.35, "angle_from_the_leaving_atom": 83}, {"atoms": "Si2–F5", "group": "F", "length_ang": 1.688, "bond_order": 0.51, "charge": -0.6, "hydrogen_bonds_accepted": 1, "angle_from_the_leaving_atom": 166}, {"atoms": "Si2–H13", "group": "H", "length_ang": 1.479, "bond_order": 0.91, "charge": -0.14, "angle_from_the_leaving_atom": 65}, {"atoms": "Si2–H14", "group": "H", "length_ang": 1.474, "bond_order": 0.92, "charge": -0.15, "angle_from_the_leaving_atom": 87}], "other_changing_bonds": [{"atoms": "Si3–H18", "length_ang": 1.996, "bond_order": 0.35}, {"atoms": "F4–H18", "length_ang": 1.057, "bond_order": 0.5}]}, "the products' complex"], "barrier_at_25_C_kJ_per_mol": {"ωB97M-V": 104.1, "PBE0-D3(BJ)": 111.0, "r²SCAN-D4": 107.5, "LC-ωPBE-D3(BJ)": 117.9, "CCSD(T)": 117.0, "ωB97M-V in C-PCM": 111.3}}, "net_reaction": {"about": "That bond's reaction with the neutral reagent, between separate molecules in the continuum with no explicit water, each at 1 mol/L but for water, which is pure. Against eight measured equilibria, ωB97M-V's net reactions are 28 kJ/mol (109%) too favourable for the four in which HF replaces a borate's OH, and 6 (47%) off on average for the rest. Against the NBS tables (Wagman et al., J. Phys. Chem. Ref. Data 11, Suppl. 2, 1982), ωB97M-V in SMD hydrates a lone HF 14 kJ/mol (43%) too weakly, and a water 4 kJ/mol (16%) too strongly, which by itself makes the side with HF too high.", "smiles": "F + [SiH3][SiH2][SiH3] >> F[SiH2][SiH3] + [SiH4]", "free_energy_at_25_C_kJ_per_mol": {"ωB97M-V": -104.9, "PBE0-D3(BJ)": -81.4, "r²SCAN-D4": -97.3, "LC-ωPBE-D3(BJ)": -89.7, "CCSD(T)": -98.3, "ωB97M-V in C-PCM": -106.2}, "energy_without_thermal_terms_by_ωB97M-V_kJ_per_mol": -98.1}, "starts_in_the_search": 9204, "series": ["Si–SiH₃, with H or SiH₃ on the centre, in which what changes is the number of SiH₃ groups on the centre", "Si(SiH₃)–SiH₃, with H or OH on the centre, in which what changes is the number of OH groups on the centre", "Si(SiH₃)–SiH₃, with H or F on the centre, in which what changes is the number of F groups on the centre", "MH₂ with two M′H₃ groups, one of which leaves, in which what changes is the elements M and M′", "SiH₂(SiH₃)–SiH₃ with each etchant"], "structures_ang": {"the separate cluster": ["Si 0.111 -1.782 0.814", "Si -0.860 0.305 0.353", "Si 0.521 1.559 -1.073", "H 0.327 -2.533 -0.451", "H 1.427 -1.596 1.481", "H -0.759 -2.597 1.703", "H -2.189 0.105 -0.289", "H -1.071 1.049 1.626", "H -0.070 2.893 -1.359", "H 0.709 0.839 -2.360", "H 1.854 1.757 -0.445"], "the reactants' complex": ["Si -1.132 1.660 -0.935", "Si -0.062 0.685 -2.783", "Si -0.266 -1.653 -2.842", "F 0.098 0.166 3.283", "F -2.141 -0.020 2.758", "N 0.851 -1.420 1.159", "O -1.946 -1.703 0.591", "O 1.675 2.035 2.201", "O 2.633 0.529 0.104", "H -0.539 1.184 0.335", "H -1.001 3.141 -0.993", "H -2.579 1.316 -0.947", "H -0.649 1.251 -4.030", "H 1.384 1.047 -2.761", "H -1.692 -2.051 -2.702", "H 0.509 -2.274 -1.737", "H 0.247 -2.186 -4.132", "H -1.116 0.086 3.015", "H -0.075 -1.565 0.710", "H 1.464 -0.807 0.581", "H -2.488 -1.418 -0.160", "H 1.307 -2.324 1.314", "H 0.681 -0.937 2.066", "H -2.155 -1.074 1.316", "H 1.128 2.785 1.924", "H 1.045 1.400 2.621", "H 2.316 1.167 0.791", "H 2.503 0.978 -0.745"], "saddle 1": ["Si 1.197 0.447 -1.297", "Si 2.228 0.230 0.795", "Si 3.505 -1.739 0.153", "F -2.149 3.145 -0.293", "F 1.213 1.873 1.433", "N -2.798 0.885 -1.621", "O -1.278 1.846 1.464", "O -2.148 -0.591 0.722", "O -0.406 -2.679 0.766", "H 2.244 0.567 -2.352", "H 0.429 -0.793 -1.605", "H 0.263 1.593 -1.473", "H 3.422 1.059 1.115", "H 1.504 -0.453 1.901", "H 4.499 -1.517 -0.949", "H 4.321 -2.314 1.274", "H 2.675 -2.894 -0.326", "H -1.688 2.513 0.606", "H -2.591 0.195 -0.866", "H -3.785 0.822 -1.890", "H -2.584 1.841 -1.241", "H -2.214 0.691 -2.442", "H -1.560 0.911 1.258", "H -0.254 1.858 1.454", "H -2.916 -0.898 1.228", "H -1.503 -1.345 0.731", "H 0.229 -2.557 1.490", "H 0.144 -2.696 -0.034"], "intermediate 1": ["Si 2.727 1.503 0.170", "Si 0.452 1.592 1.078", "Si 0.901 -0.104 2.634", "F -1.389 1.671 1.699", "F -3.242 0.258 -1.496", "N -0.853 0.152 -2.784", "O -1.137 -2.334 0.467", "O -2.770 -0.259 0.746", "O 0.866 -1.569 -1.282", "H 3.007 0.215 -0.563", "H 3.035 2.554 -0.859", "H 3.870 1.598 1.139", "H 0.555 3.011 1.516", "H -0.132 1.287 -0.257", "H 1.646 -1.225 1.992", "H -0.271 -0.701 3.333", "H 1.804 0.444 3.689", "H -3.023 0.016 -0.397", "H -0.439 1.091 -2.807", "H -1.787 0.195 -2.308", "H -0.968 -0.183 -3.747", "H -0.214 -0.488 -2.263", "H -0.364 -2.087 -0.094", "H -0.763 -2.734 1.267", "H -2.142 -1.039 0.712", "H -2.251 0.506 1.146", "H 1.251 -2.308 -1.779", "H 1.629 -1.062 -0.951"], "saddle 2": ["Si 1.328 -0.904 0.996", "Si 1.711 -0.424 -1.264", "Si 1.790 -3.001 -1.782", "F -1.354 -2.066 -1.447", "F 1.940 1.337 -1.033", "N -0.397 2.612 -0.226", "O -2.238 0.501 2.343", "O -2.280 0.455 -0.438", "O -0.488 2.595 2.610", "H 2.396 -1.816 1.493", "H 1.305 0.280 1.902", "H 0.031 -1.615 1.162", "H 3.079 -0.574 -1.833", "H 0.579 -0.200 -2.198", "H 0.758 -4.098 -1.650", "H 2.935 -3.541 -0.974", "H 2.249 -3.161 -3.205", "H -0.406 -2.175 -1.481", "H -0.643 3.498 -0.677", "H 0.524 2.279 -0.570", "H -1.115 1.890 -0.439", "H -0.361 2.730 0.813", "H -2.323 0.440 1.362", "H -3.135 0.677 2.665", "H -1.964 -0.384 -0.820", "H -3.146 0.613 -0.846", "H -1.122 1.834 2.606", "H 0.346 2.217 2.931"], "the products' complex": ["Si -0.069 -1.138 -2.510", "Si 1.112 -1.309 -0.480", "Si -0.065 -1.562 3.586", "F -0.384 -2.032 0.251", "F 2.611 -0.602 -1.189", "N -1.050 1.840 0.873", "O -0.134 2.668 -1.634", "O -2.550 -0.528 0.639", "O 2.474 1.943 -2.007", "H -0.499 -2.487 -2.982", "H -1.317 -0.341 -2.335", "H 0.696 -0.512 -3.625", "H 1.860 -2.546 -0.140", "H 1.062 -0.208 0.514", "H 0.064 -1.498 5.065", "H -0.227 -0.187 3.060", "H 1.158 -2.180 3.023", "H -1.254 -2.379 3.244", "H -1.655 0.986 0.801", "H -0.707 2.128 -0.078", "H -0.247 1.624 1.474", "H -1.584 2.608 1.294", "H 0.800 2.388 -1.813", "H -0.657 2.288 -2.356", "H -1.792 -1.149 0.522", "H -2.955 -0.782 1.482", "H 2.736 1.969 -2.940", "H 2.573 0.999 -1.740"], "saddle 3": ["Si -0.364 -0.230 -1.673", "Si 1.214 -0.839 -0.046", "Si 0.707 -3.725 -1.204", "F -1.465 -2.876 0.719", "F 1.859 0.639 0.454", "N -0.528 1.684 2.244", "O -0.643 3.599 0.195", "O -2.301 -0.410 1.618", "O 1.939 3.210 -0.661", "H 0.128 -0.631 -3.016", "H -1.691 -0.846 -1.441", "H -0.538 1.249 -1.677", "H 2.421 -1.532 -0.547", "H 0.729 -1.363 1.244", "H -0.099 -4.919 -1.665", "H 1.915 -4.399 -0.602", "H 1.255 -3.227 -2.516", "H -0.644 -2.975 0.060", "H -1.145 0.868 2.011", "H -0.596 2.408 1.485", "H 0.446 1.374 2.328", "H -0.826 2.090 3.137", "H 0.265 3.515 -0.189", "H -1.234 3.267 -0.499", "H -1.977 -1.280 1.300", "H -2.906 -0.105 0.924", "H 2.051 3.170 -1.623", "H 2.027 2.285 -0.360"]}, "run_times": ["search by a learned potential (OrbMol-v2) plus a model of solvation (28 atoms): 824 s on 32 vCPUs (AMD EPYC).", "convergence of saddles, with the descents to their ends, by B3LYP-D4 in C-PCM water, in PySCF, 3 runs (28 atoms): 476 to 2,519 s each on 8 vCPUs (AMD EPYC).", "relaxation of the lowest candidates by B3LYP-D4 in C-PCM water, in PySCF, 3 runs (28 atoms): 388 to 534 s each on 8 vCPUs (AMD EPYC).", "vibrations by B3LYP-D4 in C-PCM water, in PySCF, 7 runs (17 to 28 atoms): 161 to 870 s each on 16 vCPUs (AMD EPYC).", "search by a learned potential (OrbMol-v2) plus a model of solvation, 2 runs (11 to 17 atoms): 46 to 483 s each on 16 vCPUs (AMD EPYC).", "relaxation of the lowest candidates by B3LYP-D4 in C-PCM water, in PySCF, 5 runs (2 to 17 atoms): 12 to 150 s each on 4 vCPUs (AMD EPYC).", "vibrations by B3LYP-D4 in C-PCM water, in PySCF, 4 runs (2 to 11 atoms): 7 to 121 s each on 4 vCPUs (AMD EPYC).", "search by a learned potential (OrbMol-v2) plus a model of solvation, 3 runs (2 to 8 atoms): 11 to 25 s each on 4 vCPUs (AMD EPYC).", "def2-TZVPD single points in PySCF, in four functionals in SMD water, and in ωB97M-V also in C-PCM and a vacuum, 11 runs (2 to 28 atoms): 11 to 992 s each on 4 vCPUs (AMD EPYC, Intel Xeon)."]}